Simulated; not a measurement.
{"formula": "La2Ni3Ge", "space_group": "P-6m2", "property": "relaxed structure and formation energy", "method": {"name": "r²SCAN", "program": "dft", "known_error": "On magnetic metals in our tests, it missed measured formation enthalpies by 0.08 eV per atom and volumes by 2% on average. Its competing phases and elements may have used any of our builds. Put on one zero, their energies agreed within 0.13 meV per atom in nine of ten, but about one magnetic run in fifty ended in another state."}, "notes": ["A learned potential took the relaxation's first steps, and DFT finished it. No distortion of lower symmetry was looked for, except any that an order of spins or orbitals brings, so the crystal may be unstable against one.", "The hull is built from a list of measured and predicted phases of these elements, in the same method. Most of those were relaxed by a learned potential and then loosely by DFT, which in a few left the potential's cell as it was.", "In our tests the cohesive energies of 22 transition metals missed by 0.4 eV per atom on average, and a compound carries its elements' errors in proportion.", "The states at the Fermi level are averaged over about 0.1 eV.", "A label such as Ni1 counts that element's sites, in the structure's order.", "The formation energy is relative to double hcp La, ferromagnetic fcc Ni and diamond Ge."], "caution": "Some of these results are doubtful; see the notes after them.", "values": {"formation_energy_eV_per_atom": -0.498, "energy_above_hull_meV_per_atom": 30, "cohesive_energy_eV_per_atom": 4.78, "band_gap_eV": 0.0, "states_at_fermi_level_per_eV_per_atom": 0.52, "unenhanced_sommerfeld_coefficient_mJ_per_K2_per_mol_of_atoms": 1.21, "density_g_per_cm3": 7.24, "volume_Å3_per_atom": 20.12, "magnetic_order": "ferromagnetic", "kind_of_order_is_decided_in_this_method": false, "net_moment_μB_per_formula_unit": 0.46, "dimensions_of_bonding": 3, "is_polar": false, "nearest_neighbours_Å": {"Ni–Ge": 2.38, "Ni–Ni": 2.38, "La–Ni": 3.11}, "neighbours": {"La": "9 Ni (6 at 3.11 and 3 at 3.17 Å) and 3 Ge at 3.17 Å", "Ni1": "3 Ni at 2.38 Å and 6 La at 3.11 Å", "Ni2": "3 Ge at 2.38 Å and 6 La at 3.17 Å", "Ni3": "3 Ni at 2.38 Å and 6 La at 3.11 Å", "Ge": "3 Ni at 2.38 Å and 6 La at 3.17 Å"}, "lowest_mixture_of_other_formulas": [{"formula": "La2Ni7", "space_group": "P6_3/mmc", "share_of_atoms": 0.577, "formation_energy_eV_per_atom": -0.257, "structure_is_from": "the Materials Project"}, {"formula": "La4Ge3", "space_group": "I-43d", "share_of_atoms": 0.269, "formation_energy_eV_per_atom": -0.974, "structure_is_by_analogy": true}, {"formula": "LaNiGe", "space_group": "I4_1md", "share_of_atoms": 0.154, "formation_energy_eV_per_atom": -0.765, "structure_is_by_analogy": true}], "energy_above_that_mixture_meV_per_atom": 30}, "structure": {"cell": {"a": 4.121, "c": 8.211}, "sites": [["La", "2g", 0, 0, 0.2442], ["Ni", "1c", "1/3", "2/3", 0], ["Ni", "1d", "1/3", "2/3", 0.5], ["Ni", "1e", "2/3", "1/3", 0], ["Ge", "1f", "2/3", "1/3", 0.5]], "relaxed_in": "r²SCAN", "before_relaxation": {"source": "a calculated one, made by putting other elements into a structure from the Materials Project or the Crystallography Open Database and relaxing it with the learned potential PET-OMat", "space_group": "P-6m2", "cell": {"a": 4.126, "c": 8.221}, "sites": [["La", "2g", 0, 0, 0.2441], ["Ni", "1c", "1/3", "2/3", 0], ["Ni", "1d", "1/3", "2/3", 0.5], ["Ni", "1e", "2/3", "1/3", 0], ["Ge", "1f", "2/3", "1/3", 0.5]]}}, "notes_on_the_results": {"notes": ["Another structure of this formula, one from Alexandria in space group Imm2, lies 24 meV per atom above the crystal.", "The magnetic order is undecided, since the lowest states are too close to rank with confidence. DFT often gives a metal weak moments that the real one lacks, so this one's may not be real."]}, "run_times": {"relaxation_and_ground_state": ["r²SCAN single point, 11 runs: from 6 s (6 atoms, 108 k-points, spin-polarised) to 8.2 min (12 atoms, 250 k-points, spin-polarised, light settings) on 4 vCPUs, summing to 13 min.", "r²SCAN relaxation, 2 runs (6 atoms, spin-polarised): 18 s (405 k-points, 5 steps) and 41 s (864 k-points, 4 steps) on 4 vCPUs (Intel Xeon 6975P-C).", "r²SCAN relaxation (12 atoms, 432 k-points, spin-polarised, 4 steps): 5 s on one H100 GPU.", "r²SCAN single point, 4 runs (spin-polarised, light settings): from 65 s (6 atoms, 405 k-points) to 6.6 min (12 atoms, 250 k-points) on 4 vCPUs, summing to 12 min.", "r²SCAN single point with band energies (6 atoms, 864 k-points, bands at 158 k-points, spin-polarised): 11 s on 16 vCPUs (Intel Xeon 6975P-C).", "Together these used 1.8 vCPU-hours and 5 s of an H100."]}}